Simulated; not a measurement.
{"formula": "C3H5CuN4S", "space_group": "P2_1/c", "property": "one free layer's structure and bands, and the energy to peel it off the crystal", "method": {"name": "r²SCAN+rVV10, with HSE06 for the gap that is marked so", "program": "dft", "known_error": "In our tests its exfoliation energies lay within the wide scatter of measurements for three crystals and 35% under the one measurement for a fourth, the gaps of 11 monolayers were on average a fifth narrower than tunnelling spectra give on a substrate (which itself narrows them), and the ionisation energies of three dichalcogenides were within 0.15 eV of the usual values on a substrate, so that with the narrow gaps their affinities came out 0.4 to 0.6 eV too large, while wide-gap BN's ionisation energy was 1.5 eV too small. Those tests were all without HSE06."}, "notes": ["The layer's values leave out spin–orbit coupling.", "The shortest contact between the crystal's layers is H–H.", "The layer was relaxed with about 14 Å of vacuum between its images, keeping its symmetry, and wasn't tested for distortions or unstable vibrations. Its cell is converged to about 0.3% by its stress, with any steps made between relaxations in fixed cells.", "The space group and the ground state are the bulk crystal's, as are the sizes of the errors in the later notes, though their warnings about the method hold for the layer too.", "The remaining notes are on the crystal's structure and ground state.", "r²SCAN+rVV10 puts Cu's and Ag's filled d levels too high, so such a compound's gap is typically 0.6 to 1.1 eV too narrow, and can close."], "caution": "Some of these results are doubtful; see the notes after them.", "structure": {"free_layer": {"layer_group_in_its_standard_setting": "p2_1/b11", "cell": {"a": 6.391, "b": 10.693, "gamma": 90.0}, "columns": ["element", "x", "y", "height_Å"], "atoms": [["Cu", 0.09, 0.3445, -0.063], ["Cu", 0.41, 0.8445, -0.063], ["Cu", 0.59, 0.1555, 0.063], ["Cu", 0.91, 0.6555, 0.063], ["C", 0.7128, 0.4999, -4.213], ["C", 0.7872, 0.9999, -4.213], ["C", 0.6737, 0.0236, -2.907], ["C", 0.8263, 0.5236, -2.907], ["C", 0.0112, 0.1042, -1.467], ["C", 0.4888, 0.6042, -1.467], ["C", 0.5112, 0.3958, 1.467], ["C", 0.9888, 0.8958, 1.467], ["C", 0.1737, 0.4764, 2.907], ["C", 0.3263, 0.9764, 2.907], ["C", 0.2128, 0.0001, 4.213], ["C", 0.2872, 0.5001, 4.213], ["N", 0.08, 0.9868, -1.521], ["N", 0.42, 0.4868, -1.521], ["N", 0.2346, 0.4909, -0.903], ["N", 0.2654, 0.9909, -0.903], ["N", 0.1462, 0.1803, -0.841], ["N", 0.3538, 0.6803, -0.841], ["N", 0.1935, 0.606, -0.497], ["N", 0.3065, 0.106, -0.497], ["N", 0.6935, 0.894, 0.497], ["N", 0.8065, 0.394, 0.497], ["N", 0.6462, 0.3197, 0.841], ["N", 0.8538, 0.8197, 0.841], ["N", 0.7346, 0.0091, 0.903], ["N", 0.7654, 0.5091, 0.903], ["N", 0.58, 0.5132, 1.521], ["N", 0.92, 0.0132, 1.521], ["H", 0.7252, 0.5799, -4.885], ["H", 0.7748, 0.0799, -4.885], ["H", 0.7178, 0.9187, -4.706], ["H", 0.7822, 0.4187, -4.706], ["H", 0.5481, 0.4797, -4.036], ["H", 0.9519, 0.9797, -4.036], ["H", 0.5084, 0.0447, -3.062], ["H", 0.9917, 0.5447, -3.062], ["H", 0.6837, 0.944, -2.228], ["H", 0.8163, 0.4441, -2.228], ["H", 0.1837, 0.5559, 2.228], ["H", 0.3163, 0.0559, 2.228], ["H", 0.0084, 0.4553, 3.062], ["H", 0.4916, 0.9553, 3.062], ["H", 0.0481, 0.0203, 4.036], ["H", 0.4519, 0.5203, 4.036], ["H", 0.2178, 0.5813, 4.706], ["H", 0.2822, 0.0813, 4.706], ["H", 0.2252, 0.9201, 4.885], ["H", 0.2748, 0.4201, 4.885], ["S", 0.7309, 0.6603, -2.006], ["S", 0.7691, 0.1603, -2.006], ["S", 0.2309, 0.8397, 2.006], ["S", 0.2691, 0.3397, 2.006]], "relaxed_in": "r²SCAN+rVV10"}, "bulk_crystal": {"cell": {"a": 8.623, "b": 6.416, "c": 10.686, "beta": 106.98}, "sites": [["Cu", "4e", 0.008, 0.0877, 0.3465], ["C", "4e", 0.1744, 0.0091, 0.1435], ["C", "4e", 0.3543, 0.6819, 0.1021], ["C", "4e", 0.4837, 0.2096, 0.8731], ["N", "4e", 0.0582, 0.1956, 0.6192], ["N", "4e", 0.0965, 0.1416, 0.2013], ["N", "4e", 0.111, 0.233, 0.5169], ["N", "4e", 0.1853, 0.0818, 0.0296], ["H", "4e", 0.2755, 0.7051, 0.0027], ["H", "4e", 0.3684, 0.5147, 0.12], ["H", "4e", 0.408, 0.2376, 0.7733], ["H", "4e", 0.4186, 0.2308, 0.4393], ["H", "4e", 0.5012, 0.542, 0.6108], ["S", "4e", 0.2419, 0.7323, 0.7134]], "relaxed_in": "r²SCAN+rVV10", "starting_structure": "a measured one from the Crystallography Open Database"}}, "values": {"exfoliation_energy_meV_per_Å2": 16.6, "exfoliation_energy_meV_per_atom": 20, "layer_band_gap_eV": 2.63, "layer_gap_is_direct": true, "layer_valence_top_at": "Γ", "layer_conduction_bottom_at": "Γ", "layer_band_gap_hse06_eV": 3.81, "layer_ionisation_energy_eV": 4.04, "layer_electron_affinity_eV": 1.41, "layer_magnetic_order": "none", "layer_thickness_between_outermost_nuclei_Å": 9.77, "layer_strain_when_freed_percent": {"least": -0.4, "greatest": 0.1}, "layer_spacing_in_the_crystal_Å": 8.25, "shortest_contact_between_layers_Å": 2.26}, "ground_state": {"method": "r²SCAN+rVV10", "program": "dft", "energy_above_hull_meV_per_atom": 279, "magnetic_order": "none"}, "notes_on_the_results": {"notes": ["Where the edges lie is less sure than the gap, since other valleys may come close.", "In HSE06, by the DFT code, at the same positions and without spin–orbit coupling, the layer's gap is 3.81 eV, direct or nearly so. The crystal's gap in HSE06 is 3.79 eV.", "The lowest empty level lies so near the vacuum's that it may be a diffuse state, which spreads out from the layer's faces. Its depth, and so the gap and the affinity, can depend much on the functional."]}, "run_times": {"this_property": ["r²SCAN+rVV10 single point, 10 runs (56 atoms): from 11 s to 19 s (both of those: 48 k-points) on 16 vCPUs (AMD EPYC), summing to 2.6 min.", "r²SCAN+rVV10 relaxation in a fixed cell, 5 runs (56 atoms): from 36 s (48 k-points, 9 steps) to 48 s (12 k-points, cell with vacuum, 8 steps) on 16 vCPUs (AMD EPYC), summing to 3.4 min.", "r²SCAN+rVV10 single point with band energies, 2 runs (56 atoms, 12 k-points, cell with vacuum): 24 s (bands at 10 k-points) and 40 s (bands at 29 k-points) on 16 vCPUs (AMD EPYC).", "HSE06 single point with band energies, 2 runs (56 atoms): 28 s (18 k-points, bands at 2 k-points) and 42 s (4 k-points, bands at 1 k-point, cell with vacuum) on 32 vCPUs (AMD EPYC).", "Together these used 2.5 vCPU-hours."]}}